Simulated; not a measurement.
{"formula": "TiRh", "space_group": "P4/mmm", "property": "relaxed structure and ground state", "method": {"name": "BLYP", "program": "dft", "in_general": "The crystal is relaxed with density functional theory in a plane-wave PAW code, using BLYP, a GGA functional, with spin. DFT starts from a learned potential's guess (PET-MAD or PET-OMat) where that lies near the starting structure, and from the starting structure too where the guess goes far. A few collinear magnetic orders are tried wherever a moment survives, and the relaxation keeps the starting symmetry unless such an order lowers it. All this is at 0 K, for perfectly ordered crystals, without zero-point energy, spin–orbit coupling, a Hubbard U or long-range dispersion forces."}, "values": {"volume_Å3_per_atom": 15.57, "density_g_per_cm3": 8.04, "formation_energy_eV_per_atom": -0.765, "band_gap_eV": 0.0, "magnetic_order": "none"}, "structure": {"cell": {"a": 3.002, "c": 3.456}, "sites": [["Ti", "1a", 0, 0, 0], ["Rh", "1d", 0.5, 0.5, 0.5]], "relaxed_in": "BLYP", "starting_structure": "a calculated one from the Materials Project", "before_relaxation": {"space_group": "P4/mmm", "cell": {"a": 2.941, "c": 3.411}, "sites": [["Ti", "1a", 0, 0, 0], ["Rh", "1d", 0.5, 0.5, 0.5]]}}, "notes_on_the_results": {"notes": ["Relaxed TiRh: space group P4/mmm, 2 atoms in the primitive cell, 15.57 Å³ per atom, 8.04 g/cm³", "Neighbours: Ti has 8 Rh at 2.74 Å and 6 Ti (4 at 3.00 and 2 at 3.46 Å). Rh has 8 Ti at 2.74 Å and 4 Rh at 3.00 Å [cuboctahedron].", "Formation energy: −0.765 eV per atom, from hcp Ti (space group P6_3/mmc) and fcc Rh (space group Fm-3m).", "Magnetism: no moments. No lower state came from starting with parallel or opposed spins.", "Band gap (BLYP): none, so it is a metal. The density of states at the Fermi level, averaged over about 0.1 eV, is 1.50 per eV per atom."]}, "run_times": {"this_calculation": ["BLYP single point, 15 runs: from 3 s (2 atoms, 1,728 k-points, light settings) to 8 s (4 atoms, 800 k-points, spin-polarised, light settings) on 4 vCPUs, summing to 80 s.", "BLYP relaxation, 2 runs (2 atoms): 8 s (2,880 k-points, 6 steps) and 10 s (6,292 k-points, 5 steps) on 4 vCPUs.", "BLYP single point with band energies (2 atoms, 1,296 k-points, bands at 559 k-points): 4 s on 4 vCPUs (Intel Xeon).", "Together these used 6.8 vCPU-minutes."]}}